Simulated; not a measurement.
{"formula": "BeCl2", "space_group": "Ibam", "property": "point defect", "of": {"defect": "Mg on Be's site"}, "method": {"name": "HSE06 supercell at one k-point, with the atoms held where r²SCAN+rVV10 left them after a search in PBEsol, and corrected for its size", "program": "VASP 6.6.1, with our DFT code for the band gap and the permittivities, and pydefect 0.10.1 for the correction", "known_error": "This sort of defect wasn't checked systematically, but donors' levels deeper than 0.1 eV were 0.3 eV from measured ones on average, and anion vacancies' 0.5 eV; it binds localised holes less deeply than our study in r²SCAN, by up to 2 eV in the widest gaps."}, "notes": ["Charges from +2 to −2 were calculated, in a supercell of 48 atoms whose images lie 10.4 Å apart. There, at one mean-value k-point, away from Γ, VASP relaxed 16 defect structures with PBEsol, and then, with r²SCAN+rVV10, the best at each charge that the defect held. A relaxation stops, often at its first step in the second functional, once it is predicted to gain under 4 meV more in the first or 8 meV in the second, and that gain is counted. One that runs out of steps may have up to 50 meV left. The size correction (after Kumagai and Oba) uses a static permittivity of 3.0 to 4.8 by axis.", "An electron that might trap itself beside it wasn't sought.", "The remaining notes are on the crystal's structure and ground state.", "A real form can lie above another if it is made at high pressure or temperature. DFT can also misrank two forms, as r²SCAN puts rutile above anatase, and hcp Co above bcc.", "The gap of a halide in r²SCAN+rVV10 is typically 25 to 35% too narrow, by our tests."], "caution": "Some of these results are doubtful; see the notes after them.", "structure": {"cell": {"a": 5.155, "b": 9.693, "c": 5.204}, "sites": [["Be", "4a", 0, 0, 0.25], ["Cl", "8j", 0.2129, 0.1135, 0]], "relaxed_in": "r²SCAN+rVV10", "starting_structure": "a measured one from the Crystallography Open Database"}, "values": {"stable_charges": null, "transition_levels": null}, "ground_state": {"method": "r²SCAN+rVV10", "program": "our DFT code", "energy_above_hull_meV_per_atom": 16, "magnetic_order": "none"}, "notes_on_the_results": {"notes": ["VASP then ran HSE06 on four of the defect's structures and on the perfect cell, with the atoms held. Those are the states that were stable in r²SCAN or might become so, and the hybrid hasn't tested any other charge. The valence-band top is the perfect cell's highest level, moved by r²SCAN's step from its k-point to the true top, and the gap of 7.9 eV is HSE06's by our DFT code.", "Its levels in HSE06 aren't settled, since the study in r²SCAN, with self-interaction taken out, traps a hole on it, and the hybrid binds it less than that study does, and by under 0.6 eV if at all, on a structure from that study.", "Counting from the valence-band top, the study from r²SCAN+rVV10's energies, in the same gap, has (+1/0) at 1.18 eV; (0/−1) at 7.54 eV. That study's energy at a charge of +1 isn't plain r²SCAN's, whose self-interaction tends to spread a carrier. The trapped hole's energy is taken from its orbital, as calculated in the same structure without that carrier.", "These further numbers aren't settled. By HSE06's own states, at +1, 0, −1 and −2, (+1/0) lies 0.02 eV above the valence-band top, and (0/−1) lies 0.31 eV below the conduction-band bottom.", "The remaining notes are on the crystal's structure and ground state.", "The crystal lies 16 meV per atom above another structure of this formula, a measured one (COD 1526854) in space group I4_1/acd."]}, "run_times": {"this_property": ["Our DFT code, r²SCAN single point, 2 runs (6 atoms): 5 s (75 k-points) and 6 s (300 k-points) on 4 vCPUs (AMD EPYC).", "Our DFT code, r²SCAN single point with band energies, 2 runs (6 atoms, 75 k-points): 5 s (bands at 11 k-points) and 6 s (bands at 96 k-points) on 4 vCPUs (AMD EPYC).", "Our DFT code, HSE06 single point with band energies (6 atoms, 48 k-points, bands at 2 k-points): 14 s on 16 vCPUs (Intel Xeon).", "Our DFT code, r²SCAN single point with band energies (6 atoms, 128 k-points, bands at 4 k-points): 6 s on 4 vCPUs (Intel Xeon).", "Our DFT code, r²SCAN DFPT Γ-point phonons, permittivity and Born charges with their ground state (6 atoms, 75 k-points, further k-points of its own for the field's response): 11 s on 4 vCPUs (AMD EPYC).", "pydefect, finite-size charge corrections, 22 runs: 2 to 3 s each on 4 vCPUs, summing to 51 s.", "Its runs, timed or not, include those on the perfect crystal, and the semilocal search for the defect's structures."]}}